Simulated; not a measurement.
{"formula": "La3Pt4Zn4", "space_group": "Immm", "property": "electric field gradients and quadrupole couplings", "method": {"name": "r²SCAN", "program": "dft", "known_error": "In our tests on 74 crystals, 83 quadrupole couplings of various elements lay typically 10% from the measured ones, and within 25% four times in five, though small ones can be far off."}, "notes": ["The gradients are for atoms at rest. Vzz is the tensor's principal value of largest size. A coupling is the size of eQVzz/h, for the isotope's tabulated quadrupole moment Q (Stone, IAEA, INDC(NDS)-0833, 2021). A site's number counts its element's sites in the structure's order.", "Spin–orbit coupling is left out, which can move the gradients at and beside Pt. In our tests it moved some heavy elements' by next to nothing, and Bi's in Bi₂Se₃ by over half."], "caution": "Some of these results are doubtful; see the notes after them.", "structure": {"cell": {"a": 4.139, "b": 7.504, "c": 14.458}, "sites": [["La", "2a", 0, 0, 0], ["La", "4j", 0.5, 0, 0.3727], ["Pt", "4h", 0, 0.2034, 0.5], ["Pt", "4i", 0, 0, 0.2183], ["Zn", "8l", 0, 0.3079, 0.326]], "relaxed_in": "r²SCAN", "starting_structure": "a calculated one from the Materials Project"}, "values": {"sites": {"La1": {"Vzz_1e21_V_per_m2": -0.48, "asymmetry": 0.15, "Vzz_axis": "along c (towards a neighbouring Pt)", "isotope": "139La", "quadrupole_coupling_size_MHz": 2.41, "highest_NQR_line_MHz": 0.516}, "La2": {"Vzz_1e21_V_per_m2": -8.33, "asymmetry": 0.0, "Vzz_axis": "along a", "isotope": "139La", "quadrupole_coupling_size_MHz": 41.5, "highest_NQR_line_MHz": 8.89}, "Pt1": {"Vzz_1e21_V_per_m2": null}, "Pt2": {"Vzz_1e21_V_per_m2": null}, "Zn": {"Vzz_1e21_V_per_m2": -2.3, "asymmetry": 0.4, "isotope": "67Zn", "quadrupole_coupling_size_MHz": 6.78, "highest_NQR_line_MHz": 1.97}}}, "ground_state": {"method": "r²SCAN", "program": "dft", "energy_above_hull_meV_per_atom": 0, "magnetic_order": "none"}, "notes_on_the_results": {"notes": ["In 10²¹ V/m², Vzz comes out as −32.7 (asymmetry 0.81) at Pt1 and +24.1 (asymmetry 0.47) at Pt2. That isn't given as a value, since it's what is left of large parts that cancel, on which our codes have disagreed.", "At Zn, a coarser mesh of k-points may change the gradient by up to a quarter, or by 0.04 × 10²¹ V/m² where it is small.", "Where the asymmetry is near 1, Vzz's sign and axis say little."]}, "run_times": {"this_property": ["r²SCAN single point with electric field gradients (11 atoms, 960 k-points): 20 s on 16 vCPUs (Intel Xeon).", "r²SCAN single point with electric field gradients (11 atoms, 432 k-points): 20 s on 4 vCPUs (AMD EPYC).", "Together these used 6.7 vCPU-minutes."]}}